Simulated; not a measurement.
{"material": "amorphous Ga₂Hf₂O₇ on GaAs", "family": "amorphous insulators on silicon, germanium and other cubic channels", "design": {"channel": "GaAs", "host": "Ga", "guest": "Hf", "share": 0.5, "nitrogen": 0}, "what": "one periodic stack of amorphous Ga₂Hf₂O₇ and GaAs(001), with two interfaces", "formula": "Ga74Hf26As40O103", "method": "A stack is periodic, with two abrupt interfaces on GaAs(001), and has no native oxide, interlayer, hydrogen or fixed charge. Both of the channel's faces end in Ga. The insulator has just enough extra anions to take the electrons of the faces' cut bonds. The insulator was melted and quenched between the faces by the learned potential PET-MAD, with every mass set to 25 u, under restraints that keep the channel whole, its back bonds free of anions, the anions apart and the film unpolarised. Then r²SCAN relaxed it for up to about eight steps at one k-point, with the channel's inner planes held, and lined up the two sides by the potentials at their atoms. The insulator's edges are medians over 6 cells of the glass alone, which PET-MAD quenched and r²SCAN relaxed. They are from PBE0 with 1/ε∞ of exact exchange, in one snapshot of PET-MAD's zero-point and 300 K vibrations. The channel's edges are HSE06's at r²SCAN's lattice, with the valence edge raised as spin–orbit coupling raises r²SCAN's. The code is our DFT code, but for the channel's lattice and spin–orbit shift and the glass's ε∞, which are VASP's.", "check_against_measurements": {"summary": "This method failed its check, against internal photoemission from one group on 12 channels and photoemission from seven groups on silicon. Between channels, a change in the insulator's conduction edge over the channel's valence edge was 0.68 eV off (root mean square), where 0.5 was allowed and predicting no change gives 0.70. A change of insulator was 0.69 eV off for electrons, against 0.64, and 0.87 for holes, against 0.92. Without silica, both were about twice as far off as predicting no change. Against internal photoemission, the conduction edges of insulators other than silica lay 0.5 eV too low on silicon, on average, and 0.5 eV too high on germanium. Barriers for holes were 0.7 eV too high on average, and Al₂O₃'s and HfO₂'s on silicon 0.9 to 2.3 eV too high. Nine of the alloy channels weren't compared, SiGe among them. The channel's gap, which the barrier for electrons subtracts, is unchecked, as are the density, the permittivity and the bonds.", "properties": {}}, "caveats": ["The potential feels no long-range field, and it sets where the ions near the interface end up, and so the interface's dipole. Melting eight pairs again in r²SCAN moved their mean barriers by up to 0.7 eV, and the standard errors leave that out.", "A stack has a gap if r²SCAN gives it over 0.3 eV at its one k-point. The others are averaged in, and the mean is unsound if they are the majority.", "By our own rule, a cell is partly crystallised if its cations' strongest Bragg peak is over half a perfect crystal's. Glassy ones have 0.15 to 0.4 of it, and some lie between.", "The hybrid's gaps of these glasses can miss those of real films by about 2 eV either way. Silica's is 9.9 eV against a measured 8.9 (Afanas'ev and Stesmans, 2000)."], "this_stack": {"electron_barrier_ev": 1.296, "hole_barrier_ev": 3.07, "r2scan_gap_at_one_k_point_ev": 1.629}, "mean_of_all_stacks": {"electron_barrier_ev": 1.384, "hole_barrier_ev": 2.981, "percent_with_a_gap": 100.0}, "partly_crystallised": false, "strongest_bragg_peak_of_the_cations": 0.216, "mean_atom_of_the_channel_faces": {"bonds_to_insulator_anions": 1.938, "bonds_to_insulator_cations": 0.25, "bonds_along_the_face": 0.0, "share_with_under_four_bonds": 0.062}, "largest_force_left_ev_angstrom": 0.034, "quench_ps": 13.8, "structure_from_learned_potential": {"lattice_angstrom": [[11.336, 0.0, 0.0], [0.0, 11.336, 0.0], [0.0, 0.0, 32.886]], "sites_fractional": [["Ga", 0.9993, 0.9933, 0.4345], ["Ga", 0.2771, 0.2542, 0.4432], ["Ga", 0.9972, 0.4974, 0.4282], ["Ga", 0.2815, 0.7724, 0.432], ["Ga", 0.5036, 0.9988, 0.4332], ["Ga", 0.7758, 0.2856, 0.4303], ["Ga", 0.4775, 0.4742, 0.433], ["Ga", 0.7908, 0.7799, 0.432], ["As", 0.1329, 0.3639, 0.3936], ["As", 0.3779, 0.1272, 0.3917], ["As", 0.1295, 0.8751, 0.3906], ["As", 0.3733, 0.6199, 0.3898], ["As", 0.6204, 0.3716, 0.3877], ["As", 0.8792, 0.1282, 0.3918], ["As", 0.6336, 0.8761, 0.3908], ["As", 0.8761, 0.6284, 0.3869], ["Ga", 0.0046, 0.2494, 0.3469], ["Ga", 0.2507, 0.0024, 0.3467], ["Ga", 0.0045, 0.7509, 0.3453], ["Ga", 0.2457, 0.4971, 0.3469], ["Ga", 0.5002, 0.2466, 0.345], ["Ga", 0.7515, 0.0039, 0.3464], ["Ga", 0.504, 0.7477, 0.3471], ["Ga", 0.7458, 0.5019, 0.3455], ["As", 0.125, 0.125, 0.3016], ["As", 0.375, 0.375, 0.3016], ["As", 0.125, 0.625, 0.3016], ["As", 0.375, 0.875, 0.3016], ["As", 0.625, 0.125, 0.3016], ["As", 0.875, 0.375, 0.3016], ["As", 0.625, 0.625, 0.3016], ["As", 0.875, 0.875, 0.3016], ["Ga", 0.0, 0.0, 0.2585], ["Ga", 0.25, 0.25, 0.2585], ["Ga", 0.0, 0.5, 0.2585], ["Ga", 0.25, 0.75, 0.2585], ["Ga", 0.5, 0.0, 0.2585], ["Ga", 0.75, 0.25, 0.2585], ["Ga", 0.5, 0.5, 0.2585], ["Ga", 0.75, 0.75, 0.2585], ["As", 0.125, 0.375, 0.2155], ["As", 0.375, 0.125, 0.2155], ["As", 0.125, 0.875, 0.2155], ["As", 0.375, 0.625, 0.2155], ["As", 0.625, 0.375, 0.2155], ["As", 0.875, 0.125, 0.2155], ["As", 0.625, 0.875, 0.2155], ["As", 0.875, 0.625, 0.2155], ["Ga", 0.0, 0.25, 0.1724], ["Ga", 0.25, 0.0, 0.1724], ["Ga", 0.0, 0.75, 0.1724], ["Ga", 0.25, 0.5, 0.1724], ["Ga", 0.5, 0.25, 0.1724], ["Ga", 0.75, 0.0, 0.1724], ["Ga", 0.5, 0.75, 0.1724], ["Ga", 0.75, 0.5, 0.1724], ["As", 0.125, 0.125, 0.1293], ["As", 0.375, 0.375, 0.1293], ["As", 0.125, 0.625, 0.1293], ["As", 0.375, 0.875, 0.1293], ["As", 0.625, 0.125, 0.1293], ["As", 0.875, 0.375, 0.1293], ["As", 0.625, 0.625, 0.1293], ["As", 0.875, 0.875, 0.1293], ["Ga", 0.0053, 0.9937, 0.0866], ["Ga", 0.2568, 0.246, 0.0871], ["Ga", 0.9973, 0.5045, 0.0849], ["Ga", 0.2458, 0.7514, 0.085], ["Ga", 0.497, 0.0019, 0.0852], ["Ga", 0.7466, 0.2558, 0.0885], ["Ga", 0.5007, 0.4944, 0.0858], ["Ga", 0.7524, 0.7487, 0.0863], ["As", 0.1246, 0.3681, 0.0466], ["As", 0.3838, 0.134, 0.0411], ["As", 0.1234, 0.8717, 0.0392], ["As", 0.3663, 0.6167, 0.0413], ["As", 0.6246, 0.3695, 0.0423], ["As", 0.8724, 0.1253, 0.0518], ["As", 0.6321, 0.88, 0.0427], ["As", 0.8787, 0.6403, 0.0387], ["Ga", 0.0083, 0.2271, 0.0085], ["Ga", 0.2357, 0.0257, 0.0036], ["Ga", 0.9639, 0.7998, 0.9911], ["Ga", 0.2253, 0.4969, 0.0007], ["Ga", 0.5415, 0.2173, 0.9929], ["Ga", 0.7616, 0.0186, 0.0014], ["Ga", 0.5285, 0.7212, 0.0119], ["Ga", 0.7323, 0.5193, 0.005], ["O", 0.0725, 0.5816, 0.6939], ["Hf", 0.8001, 0.5458, 0.5865], ["O", 0.2751, 0.7326, 0.4893], ["O", 0.8424, 0.1208, 0.7], ["Ga", 0.2912, 0.7573, 0.6216], ["Ga", 0.537, 0.906, 0.8523], ["Hf", 0.9977, 0.0731, 0.9319], ["O", 0.3201, 0.0731, 0.8646], ["Ga", 0.7313, 0.3074, 0.8368], ["O", 0.3975, 0.8838, 0.4534], ["O", 0.935, 0.0088, 0.5347], ["O", 0.7356, 0.3109, 0.8907], ["O", 0.6508, 0.0746, 0.7595], ["O", 0.9252, 0.24, 0.9595], ["O", 0.3635, 0.904, 0.6347], ["O", 0.7263, 0.2726, 0.4851], ["O", 0.8852, 0.9631, 0.7737], ["O", 0.3936, 0.4974, 0.7329], ["O", 0.3762, 0.6399, 0.8275], ["Hf", 0.1012, 0.3415, 0.7691], ["O", 0.8928, 0.9457, 0.9769], ["O", 0.2698, 0.3705, 0.5627], ["Hf", 0.477, 0.8224, 0.6808], ["Ga", 0.4674, 0.1551, 0.6731], ["O", 0.1356, 0.3271, 0.6228], ["O", 0.4577, 0.7422, 0.7403], ["Ga", 0.4039, 0.8252, 0.5054], ["O", 0.382, 0.3744, 0.4663], ["O", 0.099, 0.1802, 0.8996], ["Ga", 0.3432, 0.3407, 0.7423], ["O", 0.0893, 0.5969, 0.4562], ["O", 0.0822, 0.0566, 0.6724], ["Hf", 0.0689, 0.7587, 0.8925], ["O", 0.2417, 0.7652, 0.9152], ["O", 0.1004, 0.5711, 0.9768], ["O", 0.6156, 0.6245, 0.9789], ["O", 0.5431, 0.628, 0.6735], ["O", 0.0466, 0.7818, 0.5267], ["O", 0.2689, 0.1941, 0.4967], ["Hf", 0.0425, 0.9166, 0.8076], ["O", 0.7555, 0.7316, 0.7994], ["Hf", 0.8264, 0.7954, 0.7484], ["O", 0.1982, 0.39, 0.7195], ["Hf", 0.4574, 0.186, 0.8454], ["O", 0.3239, 0.9868, 0.9588], ["O", 0.8525, 0.4048, 0.6922], ["O", 0.5756, 0.0534, 0.478], ["O", 0.0887, 0.0612, 0.4728], ["O", 0.2371, 0.0788, 0.5788], ["O", 0.9764, 0.5172, 0.6126], ["O", 0.7309, 0.8937, 0.5579], ["Hf", 0.8302, 0.1295, 0.7628], ["O", 0.1702, 0.5822, 0.8836], ["O", 0.4977, 0.1116, 0.6161], ["Ga", 0.6273, 0.5545, 0.926], ["O", 0.6515, 0.1103, 0.9782], ["O", 0.9524, 0.644, 0.8587], ["O", 0.6004, 0.8531, 0.6353], ["Ga", 0.935, 0.536, 0.6674], ["O", 0.9522, 0.8608, 0.8551], ["O", 0.6474, 0.5238, 0.7522], ["O", 0.1988, 0.8325, 0.8209], ["O", 0.2512, 0.4204, 0.9485], ["O", 0.8243, 0.4283, 0.8155], ["O", 0.4461, 0.1257, 0.7903], ["Hf", 0.0737, 0.402, 0.5694], ["Ga", 0.1321, 0.6626, 0.5021], ["O", 0.9655, 0.2441, 0.7604], ["O", 0.3202, 0.7235, 0.6773], ["Ga", 0.7383, 0.0573, 0.8669], ["O", 0.9738, 0.7419, 0.9391], ["O", 0.6164, 0.2347, 0.6654], ["O", 0.0856, 0.3429, 0.8329], ["Ga", 0.6428, 0.6317, 0.4975], ["Ga", 0.3629, 0.3093, 0.5218], ["O", 0.1001, 0.0799, 0.8156], ["O", 0.4354, 0.9148, 0.5521], ["O", 0.7649, 0.7343, 0.4859], ["Hf", 0.767, 0.8036, 0.6547], ["O", 0.8961, 0.8858, 0.4585], ["Hf", 0.5809, 0.8118, 0.5741], ["Ga", 0.5074, 0.9973, 0.7614], ["Hf", 0.1521, 0.1497, 0.6293], ["O", 0.4632, 0.2501, 0.7237], ["O", 0.8502, 0.0659, 0.9037], ["O", 0.7871, 0.1559, 0.8244], ["O", 0.3154, 0.2108, 0.6539], ["O", 0.8936, 0.4123, 0.5535], ["O", 0.817, 0.6373, 0.6482], ["O", 0.8801, 0.4052, 0.4544], ["Ga", 0.7796, 0.2564, 0.6747], ["O", 0.6823, 0.8085, 0.7088], ["O", 0.692, 0.6415, 0.8865], ["Hf", 0.1064, 0.1168, 0.5282], ["Ga", 0.6147, 0.1735, 0.5094], ["O", 0.8733, 0.6215, 0.7336], ["O", 0.0618, 0.2793, 0.5265], ["O", 0.3442, 0.3039, 0.8725], ["Hf", 0.3482, 0.6519, 0.8853], ["Hf", 0.517, 0.5482, 0.6206], ["O", 0.461, 0.5328, 0.9125], ["O", 0.7488, 0.4636, 0.952], ["Ga", 0.8116, 0.4014, 0.5058], ["O", 0.0233, 0.5015, 0.7806], ["O", 0.6762, 0.4366, 0.6111], ["Hf", 0.9751, 0.4771, 0.8436], ["O", 0.2156, 0.6581, 0.7528], ["Ga", 0.5252, 0.5935, 0.7284], ["O", 0.7197, 0.5209, 0.5282], ["Ga", 0.0469, 0.6379, 0.7477], ["Hf", 0.2887, 0.9394, 0.9053], ["Hf", 0.3293, 0.7519, 0.7868], ["O", 0.0144, 0.136, 0.5903], ["O", 0.3226, 0.5054, 0.6445], ["O", 0.4318, 0.8263, 0.885], ["O", 0.1366, 0.7576, 0.6136], ["O", 0.5939, 0.5606, 0.4535], ["Hf", 0.6133, 0.26, 0.6017], ["O", 0.7298, 0.2889, 0.7492], ["Hf", 0.2541, 0.5633, 0.6965], ["Ga", 0.845, 0.347, 0.9281], ["O", 0.4242, 0.69, 0.5973], ["Ga", 0.3097, 0.3567, 0.6196], ["O", 0.1033, 0.1091, 0.985], ["O", 0.1081, 0.9397, 0.9087], ["O", 0.6962, 0.1492, 0.5579], ["O", 0.263, 0.2831, 0.7881], ["Ga", 0.3859, 0.3745, 0.9213], ["O", 0.9018, 0.8541, 0.6936], ["O", 0.646, 0.6538, 0.5906], ["O", 0.4662, 0.9913, 0.7063], ["Ga", 0.1111, 0.4957, 0.9284], ["O", 0.5781, 0.2989, 0.8169], ["O", 0.5334, 0.7342, 0.5193], ["O", 0.4716, 0.3735, 0.612], ["O", 0.5694, 0.0685, 0.8689], ["Ga", 0.0405, 0.6872, 0.5785], ["O", 0.7971, 0.2211, 0.6199], ["O", 0.51, 0.2642, 0.5399], ["Ga", 0.5804, 0.2289, 0.7629], ["Hf", 0.7969, 0.7446, 0.8552], ["O", 0.9758, 0.4309, 0.9045], ["O", 0.8795, 0.7071, 0.5695], ["Hf", 0.8757, 0.8413, 0.5218], ["O", 0.8438, 0.9594, 0.6291], ["O", 0.0054, 0.7807, 0.7684], ["Ga", 0.3833, 0.016, 0.5934], ["Hf", 0.183, 0.197, 0.8498], ["O", 0.494, 0.2946, 0.9482], ["O", 0.1169, 0.566, 0.5482], ["Hf", 0.8012, 0.4604, 0.7512], ["Ga", 0.9343, 0.0047, 0.6752], ["O", 0.6987, 0.8954, 0.8601], ["Hf", 0.843, 0.0766, 0.583], ["O", 0.4691, 0.8872, 0.8013]]}, "structure_after_r2scan": {"lattice_angstrom": [[11.336, 0.0, 0.0], [0.0, 11.336, 0.0], [0.0, 0.0, 32.886]], "sites_fractional": [["Ga", 0.9992, 0.9926, 0.4324], ["Ga", 0.2759, 0.2544, 0.4409], ["Ga", 0.9982, 0.4976, 0.4255], ["Ga", 0.2814, 0.7718, 0.4296], ["Ga", 0.5028, 0.9984, 0.4301], ["Ga", 0.7772, 0.2847, 0.4275], ["Ga", 0.4785, 0.4739, 0.4306], ["Ga", 0.788, 0.7796, 0.4298], ["As", 0.1329, 0.3622, 0.3922], ["As", 0.3764, 0.1273, 0.3901], ["As", 0.1293, 0.8738, 0.3893], ["As", 0.3722, 0.6191, 0.3882], ["As", 0.6209, 0.3703, 0.3862], ["As", 0.8789, 0.1272, 0.3904], ["As", 0.6327, 0.8748, 0.389], ["As", 0.8746, 0.6284, 0.3857], ["Ga", 0.0038, 0.2488, 0.346], ["Ga", 0.2502, 0.0017, 0.3459], ["Ga", 0.0038, 0.7505, 0.3446], ["Ga", 0.2448, 0.4963, 0.3461], ["Ga", 0.4991, 0.246, 0.3441], ["Ga", 0.7513, 0.0034, 0.3456], ["Ga", 0.5026, 0.7467, 0.3464], ["Ga", 0.7455, 0.5014, 0.3449], ["As", 0.125, 0.125, 0.3016], ["As", 0.375, 0.375, 0.3016], ["As", 0.125, 0.625, 0.3016], ["As", 0.375, 0.875, 0.3016], ["As", 0.625, 0.125, 0.3016], ["As", 0.875, 0.375, 0.3016], ["As", 0.625, 0.625, 0.3016], ["As", 0.875, 0.875, 0.3016], ["Ga", 0.0, 0.0, 0.2585], ["Ga", 0.25, 0.25, 0.2585], ["Ga", 0.0, 0.5, 0.2585], ["Ga", 0.25, 0.75, 0.2585], ["Ga", 0.5, 0.0, 0.2585], ["Ga", 0.75, 0.25, 0.2585], ["Ga", 0.5, 0.5, 0.2585], ["Ga", 0.75, 0.75, 0.2585], ["As", 0.125, 0.375, 0.2155], ["As", 0.375, 0.125, 0.2155], ["As", 0.125, 0.875, 0.2155], ["As", 0.375, 0.625, 0.2155], ["As", 0.625, 0.375, 0.2155], ["As", 0.875, 0.125, 0.2155], ["As", 0.625, 0.875, 0.2155], ["As", 0.875, 0.625, 0.2155], ["Ga", 0.0, 0.25, 0.1724], ["Ga", 0.25, 0.0, 0.1724], ["Ga", 0.0, 0.75, 0.1724], ["Ga", 0.25, 0.5, 0.1724], ["Ga", 0.5, 0.25, 0.1724], ["Ga", 0.75, 0.0, 0.1724], ["Ga", 0.5, 0.75, 0.1724], ["Ga", 0.75, 0.5, 0.1724], ["As", 0.125, 0.125, 0.1293], ["As", 0.375, 0.375, 0.1293], ["As", 0.125, 0.625, 0.1293], ["As", 0.375, 0.875, 0.1293], ["As", 0.625, 0.125, 0.1293], ["As", 0.875, 0.375, 0.1293], ["As", 0.625, 0.625, 0.1293], ["As", 0.875, 0.875, 0.1293], ["Ga", 0.0037, 0.9953, 0.0863], ["Ga", 0.2549, 0.2483, 0.0862], ["Ga", 0.9954, 0.5062, 0.0846], ["Ga", 0.2443, 0.7527, 0.0844], ["Ga", 0.4956, 0.0032, 0.0848], ["Ga", 0.7451, 0.2569, 0.0881], ["Ga", 0.4997, 0.4953, 0.0852], ["Ga", 0.7509, 0.7495, 0.0858], ["As", 0.1213, 0.3707, 0.0449], ["As", 0.3829, 0.1359, 0.0398], ["As", 0.1212, 0.8747, 0.038], ["As", 0.3632, 0.6171, 0.0403], ["As", 0.6228, 0.3703, 0.0408], ["As", 0.8703, 0.1262, 0.0508], ["As", 0.6307, 0.882, 0.0419], ["As", 0.8761, 0.6412, 0.0372], ["Ga", 0.0043, 0.2297, 0.007], ["Ga", 0.2327, 0.0298, 0.002], ["Ga", 0.9596, 0.8026, 0.9905], ["Ga", 0.2203, 0.5013, 0.9987], ["Ga", 0.5396, 0.2199, 0.9909], ["Ga", 0.7574, 0.0211, 0.0001], ["Ga", 0.5242, 0.7243, 0.0112], ["Ga", 0.728, 0.5219, 0.003], ["O", 0.0705, 0.583, 0.691], ["Hf", 0.7987, 0.5459, 0.5831], ["O", 0.2766, 0.7327, 0.4867], ["O", 0.8431, 0.1248, 0.6978], ["Ga", 0.29, 0.7585, 0.618], ["Ga", 0.5318, 0.9128, 0.8501], ["Hf", 0.9898, 0.0736, 0.9316], ["O", 0.3134, 0.0755, 0.8609], ["Ga", 0.7271, 0.3146, 0.8343], ["O", 0.3968, 0.8836, 0.4501], ["O", 0.9344, 0.0087, 0.5317], ["O", 0.7333, 0.3084, 0.8882], ["O", 0.6508, 0.0769, 0.7553], ["O", 0.9181, 0.2424, 0.9582], ["O", 0.362, 0.9061, 0.6308], ["O", 0.7241, 0.2729, 0.4816], ["O", 0.8835, 0.9681, 0.7703], ["O", 0.393, 0.5018, 0.7299], ["O", 0.3661, 0.6436, 0.8244], ["Hf", 0.1017, 0.3444, 0.7684], ["O", 0.8894, 0.9493, 0.975], ["O", 0.2685, 0.3728, 0.5594], ["Hf", 0.4732, 0.8249, 0.6771], ["Ga", 0.4663, 0.1594, 0.67], ["O", 0.1342, 0.3254, 0.6192], ["O", 0.4549, 0.7468, 0.7365], ["Ga", 0.4051, 0.8266, 0.5025], ["O", 0.3821, 0.3737, 0.4633], ["O", 0.0926, 0.1811, 0.8989], ["Ga", 0.3426, 0.3459, 0.7407], ["O", 0.0947, 0.5982, 0.4515], ["O", 0.0799, 0.0586, 0.67], ["Hf", 0.0593, 0.7618, 0.8917], ["O", 0.2344, 0.768, 0.9112], ["O", 0.0981, 0.5771, 0.9737], ["O", 0.6104, 0.6269, 0.9779], ["O", 0.5421, 0.63, 0.6702], ["O", 0.0457, 0.781, 0.522], ["O", 0.2676, 0.1943, 0.4942], ["Hf", 0.0383, 0.9224, 0.8049], ["O", 0.7518, 0.7378, 0.7979], ["Hf", 0.8258, 0.7971, 0.747], ["O", 0.1968, 0.3938, 0.7185], ["Hf", 0.4479, 0.1913, 0.841], ["O", 0.3158, 0.991, 0.9557], ["O", 0.849, 0.407, 0.6887], ["O", 0.5749, 0.054, 0.4746], ["O", 0.0897, 0.0608, 0.4702], ["O", 0.2361, 0.079, 0.5753], ["O", 0.975, 0.5152, 0.6095], ["O", 0.7324, 0.8949, 0.5558], ["Hf", 0.8281, 0.1352, 0.7606], ["O", 0.1611, 0.5832, 0.8799], ["O", 0.4977, 0.1135, 0.6128], ["Ga", 0.6212, 0.561, 0.9247], ["O", 0.6477, 0.1112, 0.9757], ["O", 0.9412, 0.6477, 0.8584], ["O", 0.6006, 0.8531, 0.6328], ["Ga", 0.934, 0.5357, 0.6642], ["O", 0.9496, 0.8631, 0.8521], ["O", 0.6476, 0.5269, 0.7484], ["O", 0.1986, 0.8448, 0.8149], ["O", 0.2478, 0.4249, 0.9463], ["O", 0.8241, 0.434, 0.8134], ["O", 0.4454, 0.1255, 0.786], ["Hf", 0.0726, 0.4017, 0.5662], ["Ga", 0.1335, 0.6617, 0.4984], ["O", 0.9552, 0.2627, 0.7579], ["O", 0.3174, 0.7253, 0.6734], ["Ga", 0.7308, 0.0682, 0.8655], ["O", 0.9631, 0.7469, 0.9378], ["O", 0.6147, 0.2375, 0.662], ["O", 0.0832, 0.3451, 0.8315], ["Ga", 0.6413, 0.6316, 0.4949], ["Ga", 0.3617, 0.3097, 0.519], ["O", 0.0909, 0.0888, 0.8125], ["O", 0.4369, 0.9177, 0.5489], ["O", 0.7649, 0.7328, 0.4837], ["Hf", 0.7662, 0.8041, 0.6533], ["O", 0.8924, 0.8873, 0.4554], ["Hf", 0.5811, 0.8136, 0.5714], ["Ga", 0.5085, 0.9971, 0.7579], ["Hf", 0.1504, 0.1483, 0.6263], ["O", 0.4606, 0.2551, 0.7204], ["O", 0.847, 0.0691, 0.9008], ["O", 0.7815, 0.1619, 0.8215], ["O", 0.3145, 0.2112, 0.6501], ["O", 0.8932, 0.4154, 0.5496], ["O", 0.8172, 0.6387, 0.6451], ["O", 0.8792, 0.4053, 0.451], ["Ga", 0.7779, 0.258, 0.6716], ["O", 0.6836, 0.806, 0.7071], ["O", 0.6816, 0.6514, 0.8851], ["Hf", 0.1049, 0.1164, 0.5256], ["Ga", 0.6137, 0.1735, 0.5063], ["O", 0.8742, 0.6215, 0.733], ["O", 0.0588, 0.2787, 0.5236], ["O", 0.3389, 0.307, 0.8709], ["Hf", 0.3419, 0.6549, 0.8821], ["Hf", 0.5163, 0.5494, 0.6175], ["O", 0.4557, 0.5371, 0.9095], ["O", 0.7444, 0.4686, 0.9493], ["Ga", 0.81, 0.4006, 0.5024], ["O", 0.034, 0.5084, 0.7804], ["O", 0.6754, 0.4373, 0.6081], ["Hf", 0.976, 0.4843, 0.8416], ["O", 0.2148, 0.6663, 0.7485], ["Ga", 0.5249, 0.5983, 0.7254], ["O", 0.7158, 0.5184, 0.5251], ["Ga", 0.047, 0.6415, 0.7451], ["Hf", 0.2811, 0.9425, 0.9025], ["Hf", 0.3268, 0.7585, 0.7837], ["O", 0.0128, 0.1338, 0.5878], ["O", 0.3197, 0.5065, 0.6416], ["O", 0.4253, 0.8301, 0.8816], ["O", 0.1365, 0.7592, 0.6084], ["O", 0.5901, 0.5695, 0.4496], ["Hf", 0.6121, 0.2612, 0.5982], ["O", 0.7239, 0.2912, 0.746], ["Hf", 0.2523, 0.5657, 0.6938], ["Ga", 0.84, 0.35, 0.9262], ["O", 0.4243, 0.6919, 0.5944], ["Ga", 0.3077, 0.3579, 0.6165], ["O", 0.0994, 0.1125, 0.9834], ["O", 0.1007, 0.9423, 0.9066], ["O", 0.6966, 0.1507, 0.5543], ["O", 0.2662, 0.2859, 0.7869], ["Ga", 0.3826, 0.3779, 0.9196], ["O", 0.9011, 0.8552, 0.6917], ["O", 0.6447, 0.6539, 0.5868], ["O", 0.4657, 0.993, 0.7029], ["Ga", 0.107, 0.4974, 0.9259], ["O", 0.574, 0.3022, 0.814], ["O", 0.5341, 0.736, 0.5166], ["O", 0.4698, 0.3753, 0.6081], ["O", 0.5614, 0.077, 0.8655], ["Ga", 0.0396, 0.6876, 0.5741], ["O", 0.795, 0.2194, 0.617], ["O", 0.509, 0.2644, 0.5368], ["Ga", 0.576, 0.2292, 0.7601], ["Hf", 0.7894, 0.7518, 0.8539], ["O", 0.9712, 0.4328, 0.9021], ["O", 0.879, 0.7055, 0.5656], ["Hf", 0.8756, 0.8416, 0.5184], ["O", 0.8422, 0.9603, 0.6271], ["O", 0.0042, 0.784, 0.7662], ["Ga", 0.3831, 0.0188, 0.5899], ["Hf", 0.1748, 0.1989, 0.8496], ["O", 0.4924, 0.3003, 0.9465], ["O", 0.1145, 0.5652, 0.5441], ["Hf", 0.7995, 0.4596, 0.7483], ["Ga", 0.9322, 0.006, 0.6732], ["O", 0.6939, 0.9045, 0.8578], ["Hf", 0.8407, 0.0742, 0.5802], ["O", 0.4694, 0.8886, 0.7983]]}, "definitions": "The barrier for holes is the channel's valence edge less the insulator's, and that for electrons is the insulator's conduction edge less the channel's. By our own rule, the glass's valence edge passes over one filled level for every 20 anions, which in oxides usually puts it 0.2 to 0.7 eV under the highest, and with nitrogen can put it further. Its conduction edge passes over up to as many empty levels that are spread over fewer than ten atoms.", "run_times": ["r²SCAN and HSE06 on the channel's crystal in our DFT code (8 atoms): 46 s on 16 vCPUs (Intel Xeon).", "melt, quench and vibrations of the glass with PET-MAD, 6 runs (110 atoms): 1,076 to 1,685 s each on 4 vCPUs (Intel Xeon).", "r²SCAN relaxation of the glass in our DFT code, 6 runs (110 atoms): 216 to 539 s each on 16 vCPUs (AMD EPYC).", "levels of the glass in our DFT code, once with HSE06 and twice with dielectric-dependent PBE0, 6 runs (110 atoms): 463 to 854 s each on 16 vCPUs (AMD EPYC, Intel Xeon).", "melt and quench of the insulator on the channel with PET-MAD, 10 runs (243 atoms): 553 to 1,423 s each on 16 vCPUs (AMD EPYC, Intel Xeon).", "r²SCAN relaxation of the stack in our DFT code, 10 runs (243 atoms): 373 to 686 s each on 16 vCPUs (AMD EPYC, Intel Xeon)."]}